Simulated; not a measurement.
{"formula": "ZrTiC", "space_group": "Pmmn", "property": "magnetic moments under pressure", "method": {"name": "r²SCAN, from cells of slightly less and more volume with the shape and atoms relaxed, at 0 K", "program": "dft", "known_error": "In our tests of r²SCAN on three strongly magnetic metals, the net moment's fall with pressure was within 12% of the measured one in two of them, but three times too small in YFe₂, and in 29 crystals whose d ln m/d ln V was 1 or more, another meta-GGA found no magnetic order in half, and typically differed by a factor of two in the rest."}, "caution": "The crystal's structure or ground state is in some doubt; see the notes after the results.", "values": {"log_moment_slope_with_log_volume": -1.08, "hydrostatic_bulk_modulus_GPa": 128}, "structure": {"origin_choice": 2, "cell": {"a": 3.227, "b": 4.257, "c": 6.69}, "sites": [["Zr", "2a", 0.25, 0.25, 0.145], ["Ti", "2a", 0.25, 0.25, 0.5936], ["C", "2b", 0.25, 0.75, 0.6199]], "relaxed_in": "r²SCAN", "starting_structure": "a calculated one from the Alexandria database"}, "ground_state": {"method": "r²SCAN", "program": "dft", "energy_above_hull_meV_per_atom": 58, "magnetic_order": "ferromagnetic", "kind_of_order_is_decided_in_this_method": false}, "notes_on_the_results": {"notes": ["With 2% less and more volume (steps of 0.02 in ln V), and the shape and atoms relaxed, in the same magnetic order, the pressure changes by +2.69 and −2.45 GPa, which is a bulk modulus of 128 GPa. Each 1% of volume changes a by 0.24%, b by 0.18% and c by 0.59%.", "The integral of the spin density's size, which is 0.14 μB per atom, changes by +1.94% when squeezed and by −2.37% when stretched, so d ln m/d ln V is −1.08. The net moment changes by +0.006 and −0.006 μB per formula unit.", "The remaining notes are on the crystal's structure and ground state.", "The magnetic order is undecided, since a rougher run with opposed spins, which are slight within the atomic spheres, ended near or below parallel spins and wasn't followed up. DFT often gives a metal weak moments that the real one lacks, so this one's may not be real."]}, "run_times": {"this_property": ["r²SCAN relaxation in a fixed cell, 6 runs (6 atoms, 972 k-points, spin-polarised): from 12 s (2 steps) to 23 s (4 steps) on 16 vCPUs (AMD EPYC), summing to 2.0 min."]}}